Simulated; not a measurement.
{"what": "The least recoil energy that knocks HfF off a surface, as in sputtering and in the ion step of plasma atomic layer etching", "surface": "amorphous HfO₂ with 6.7 OH per nm², then modified (OH replaced by F: 6 in the cell, or 5.0 per nm²)", "kick": "It's given to the group HfF, led by its Hf, with ligands that it shared with its neighbours, along the outward normal. All its atoms get the same velocity, whereas a real collision usually hits one. Of a recoil of the Hf alone, only 90% would be the motion of the group as a whole, so its threshold could be quite different.", "series": "Other records change the material, its ending, the modifier, its coverage, the kicked atoms or the angle.", "method": "Born–Oppenheimer molecular dynamics in plane-wave PAW DFT, with r²SCAN in VASP, a cutoff of 400 eV and no dipole correction. It has Γ alone, Gaussian smearing of 0.08 eV, whose free energy it follows, and the PAW files F, H, Hf_pv and O.", "search": "The kicked atoms are given one common velocity, and the rest start still, at 0 K. Velocity Verlet moves them on VASP's forces, with no thermostat and a time step that keeps each move under about 0.1 Å. As bonds stretch, the electrons are solved again from spin-polarised starts, and a lower state is taken. A trial near the threshold then goes back to about where that state became the lower. The energy that it still gains is added to the outward motion of the kicked atoms and their ligands. A trial ends once the leading atom has turned back, or has come clear, with whatever it carries, by 2.5 Å more than the covalent radii's sum and at least 4 Å, or by 0.8 Å less once it's over the whole slab and pulled by under 0.2 eV/Å. One that does neither in 1.6 ps or 700 steps, or that nears the slab's next image, counts as not leaving. One that is clear counts as leaving if it has energy to spare. That is its kinetic energy along the normal, less the binding that remains and the numerical drift of the total energy, of which a hot molecule, or one with atoms that weren't kicked, is charged only its rise's share. The binding comes from the slab and the fragment calculated apart, each neutral and as it stands. Kicks are tried until one that takes it off and one that doesn't lie within 6%. That assumes that a stronger kick never does less, which can fail where the atom runs into others or can take them with it. Where that seemed likely, a weaker kick was tried too.", "limits": "This is one site and one direction, and counts only the first flight. What leaves is taken to be neutral, and the electrons stay in their lowest state that was found. Their total spin is free to change, which a real flight may be too quick for, and would then cost more. There are no vibrations, which would spread the threshold, and no spin–orbit coupling, which would lower it for a heavy open-shell atom. It isn't the ion energy at which sputtering begins, since an ion passes on only part of its energy, and that has to be turned outwards.", "check_against_measurements": "Three thresholds in r²SCAN were checked against electron-beam damage. A threshold's largest part is the energy to free an atom, which was checked by 24 elements' cohesive energies, without zero-point or spin–orbit terms. In r²SCAN those are a mean of 0.36 eV (6%) off, and the differences between elements 0.51 eV (25%), of which 94% have the right sign. The three thresholds meet the marks that were set beforehand, and those differences miss theirs, of 20%. Neither check has a surface of this sort, so it's unchecked.", "slab": "Hf₂₈F₆H₈O₅₇, over 119 Å². The slab was cut from a glass that the learned potential PET-MAD-S 1.6 quenched from the melt, and that r²SCAN+rVV10 relaxed to zero stress. Its lower part is held, and carries three split water molecules. That potential placed the water, and annealed the slab, and r²SCAN+rVV10 then chose among several forms. Of the surface before its modification: This is one patch of 1.2 nm² of one glass, whose sites differ from each other and from other patches'. The modified layer is the lowest, in r²SCAN+rVV10 in our DFT code, of those that learned potentials proposed after 6,683 trial structures. A plasma leaves a layer that is less ordered, and often thicker. Its lattice is r²SCAN+rVV10's, from our DFT code. Its free atoms were relaxed in r²SCAN in VASP, to a largest force of 0.04 eV/Å.", "threshold_in_r²SCAN": {"eV": 26.0, "between_eV": [25.32, 26.71], "found": "where the spare energy vanishes, by interpolation", "the_Hf_leaves_just_above_it_as": "HfF₂O"}, "the_kicked_atoms": {"about": "In r²SCAN, before the kick. Bonds are judged by distance, up to 1.25 times the covalent radii's sum, but none is counted between a compound's cations, and only one for an H on a non-metal. Bader's charges scatter by about 0.1 e between like atoms.", "kicked_mass_Da": 197.5, "depth_of_the_Hf_under_the_highest_atom_Å": 4.36, "bonds_to_the_rest_Å": {"Hf–O": [2.0, 2.07, 2.11, 2.13, 2.25], "F–Hf": [2.38]}, "bonds_within_the_group_Å": {"Hf–F": [1.99]}, "in_the_way": "Going straight, a kicked Hf would pass 1.78 Å from F 92. They're 3.19 Å apart at rest, and their covalent radii sum to 2.32. That atom is carried off too.", "Bader_charges_e": {"the_kicked_Hf": 2.64, "the_whole_group": 1.91, "mean_of_the_atoms_that_hold_it": {"Hf": 2.67, "O": -1.32}}, "the_slab's_gap_on_these_k_points_eV": 4.33}, "frozen_removal_energy": {"about": "The energy to take the kicked atoms far away with every atom frozen, theirs and the slab's, as single points on the r²SCAN structure. The slab and the free atoms are each neutral, and each the lowest that a few starting spins led to. The other methods start from r²SCAN's electronic states, and only rVV10 has long-range dispersion. Nothing relaxes, so it's more than a desorption energy.", "eV": {"r²SCAN": 19.92, "r²SCAN+rVV10": 20.34, "PBEsol": 19.69, "RPBE": 17.26, "HSE06": 19.84}, "the_methods": "agree that it costs energy", "spread_eV": 3.08, "spread_%_of_r²SCAN's": 15.5, "moments_in_r²SCAN_μB": {"free HfF": 1, "the slab that is left": 3.0}}, "trials_in_r²SCAN": [{"kick_eV": 25.32, "outcome": "HfF₂O comes clear, but would fall back", "after_fs": 538, "steps_calculated": 363, "highest_rise_of_the_group's_centre_Å": 8.46, "binding_that_remains_eV": 0.38, "spare_eV": -0.65, "drift_of_the_total_energy_%_of_the_kick": 5.8}, {"kick_eV": 26.71, "outcome": "HfF₂O leaves", "after_fs": 418, "steps_calculated": 279, "highest_rise_of_the_group's_centre_Å": 8.6, "binding_that_remains_eV": 0.17, "spare_eV": 0.59, "drift_of_the_total_energy_%_of_the_kick": 4.2}, {"kick_eV": 28.18, "outcome": "HfF₂O leaves", "after_fs": 352, "steps_calculated": 235, "highest_rise_of_the_group's_centre_Å": 8.54, "binding_that_remains_eV": 0.23, "spare_eV": 2.02, "drift_of_the_total_energy_%_of_the_kick": 3.7}], "the_slowest_flight_that_left": {"about": "In r²SCAN, after the kick of 26.71 eV. The rise, the kinetic energy and the pull are along the normal, for the centre of mass of the kicked atoms with any ligands that hung on them, less any that have broken away. Their moment is that within the PAW spheres, which hold only part of it.", "columns": ["fs", "rise_Å", "kinetic_energy_eV", "the_cell's_potential_energy_eV", "pull_back_eV_per_Å", "moment_μB"], "rows": [[10.3, 0.52, 25.03, 1.56, 5.27, 0.0], [20.8, 1.02, 22.11, 3.54, 5.99, 0.0], [32.8, 1.56, 18.66, 5.66, 7.7, 0.0], [44.8, 2.04, 14.13, 8.22, 9.5, 0.0], [58.3, 2.51, 10.63, 10.12, 6.27, 0.0], [76.3, 3.04, 7.78, 12.69, 3.55, 0.0], [94.3, 3.53, 7.65, 12.26, -0.4, 0.0], [112.3, 4.0, 5.91, 12.81, 7.23, 0.0], [136.3, 4.53, 5.23, 14.39, -2.32, 0.0], [157.3, 5.0, 4.8, 14.4, 1.74, 0.0], [181.3, 5.51, 3.81, 13.27, 6.23, 0.0], [211.3, 6.02, 3.12, 15.76, -3.05, 0.0], [241.3, 6.51, 1.66, 15.82, 4.74, 0.0], [280.0, 7.0, 2.0, 18.46, -4.76, 0.0], [322.0, 7.51, 0.91, 18.82, -3.46, 0.0], [364.0, 8.01, 1.19, 19.12, 7.92, 0.0], [410.5, 8.51, 1.62, 18.86, 0.82, 0.0]], "as_HfF₂O_comes_clear": {"angle_from_the_normal_deg": 43, "kinetic_energy_of_its_sideways_motion_eV": 0.99, "kinetic_energy_of_its_rotation_and_vibration_eV": 1.46, "kinetic_energy_of_the_slab_eV": 5.14, "largest_move_of_an_atom_of_the_slab_Å": 5.21}}, "tests_of_the_method": {"The frozen removal energy in r²SCAN on a shifted 2×2 mesh": {"eV": 19.92, "difference_eV": 0.0, "difference_%": 0.0}}, "structure": {"about": "In Å, with atoms counted from 0.", "cell": [[11.045, 0.0, 0.0], [-0.301, 10.819, 0.0], [0.0, 0.0, 27.0]], "symbols": ["O", "O", "O", "Hf", "Hf", "O", "O", "O", "Hf", "O", "Hf", "Hf", "O", "O", "O", "O", "O", "Hf", "O", "Hf", "Hf", "O", "O", "O", "O", "O", "O", "Hf", "O", "O", "Hf", "O", "Hf", "Hf", "O", "Hf", "O", "O", "O", "Hf", "O", "H", "H", "O", "H", "H", "O", "H", "H", "O", "Hf", "O", "O", "O", "O", "O", "Hf", "Hf", "O", "O", "Hf", "O", "O", "Hf", "O", "O", "O", "O", "Hf", "O", "Hf", "O", "Hf", "O", "O", "O", "O", "Hf", "Hf", "Hf", "Hf", "O", "O", "O", "Hf", "O", "Hf", "O", "O", "O", "F", "F", "F", "F", "H", "F", "O", "H", "F"], "positions": [[4.261, 1.958, 4.916], [9.528, 8.735, 4.066], [10.165, 4.413, 4.75], [1.026, 4.792, 4.981], [-0.088, 9.996, 4.558], [4.146, 7.474, 2.655], [6.901, 8.256, 4.61], [1.971, 3.436, 3.627], [3.057, 7.979, 4.209], [5.046, 4.194, 6.951], [2.333, 1.742, 4.914], [5.618, 2.347, 6.356], [9.872, 0.572, 5.287], [7.57, 2.533, 5.751], [1.544, 9.102, 3.87], [0.983, 5.385, 6.872], [2.018, 6.307, 4.3], [8.725, 8.243, 5.782], [9.403, 6.454, 6.39], [8.717, 4.309, 6.109], [5.617, 9.168, 6.042], [10.53, 9.066, 6.431], [4.279, 2.08, 8.061], [5.564, 0.263, 6.567], [1.72, 0.124, 5.932], [3.958, 7.954, 6.117], [6.887, 7.56, 6.973], [8.797, 1.012, 6.78], [7.66, 9.826, 6.836], [9.74, 2.813, 7.216], [-0.152, 6.857, 7.828], [7.726, 4.499, 7.956], [0.732, 10.249, 7.7], [0.517, 3.438, 7.92], [1.548, 3.061, 6.13], [6.206, 5.764, 7.69], [1.466, 8.172, 7.661], [6.846, 1.814, 8.203], [5.192, 9.052, 8.168], [3.387, 7.977, 8.179], [6.962, 5.309, 5.578], [6.879, 6.044, 4.958], [6.892, 8.544, 3.691], [1.034, 0.885, 3.479], [0.503, 1.544, 3.021], [2.618, 3.776, 3.006], [4.565, 9.685, 4.312], [4.377, 10.627, 4.22], [3.936, 6.808, 2.0], [4.203, 6.125, 8.369], [4.121, 3.963, 8.897], [9.336, 8.11, 8.721], [10.047, 0.171, 8.221], [10.32, 5.039, 8.63], [5.96, 4.485, 9.739], [2.832, 10.212, 8.543], [5.168, 0.317, 8.627], [7.326, 8.742, 8.746], [1.036, 1.486, 8.363], [3.919, 2.916, 10.75], [7.566, 3.058, 9.533], [0.023, 3.141, 10.215], [0.295, 6.941, 9.967], [4.187, 5.146, 13.06], [6.682, 6.939, 9.401], [0.468, 9.853, 9.804], [4.467, 0.238, 10.6], [6.646, 10.524, 9.465], [10.854, 1.039, 10.014], [8.395, 4.326, 10.927], [10.243, 5.16, 10.613], [8.93, 1.676, 10.136], [2.332, 10.249, 10.612], [2.146, 4.021, 9.13], [6.63, 1.959, 10.955], [7.884, 8.942, 10.775], [2.851, 8.104, 10.154], [9.884, 8.525, 10.694], [7.105, 5.897, 11.011], [7.934, 0.176, 11.12], [4.966, 1.667, 11.976], [1.683, 1.256, 11.08], [9.641, 10.534, 11.386], [0.775, 5.074, 11.794], [1.937, 3.419, 11.103], [8.999, 6.692, 11.247], [1.881, 6.932, 11.47], [5.853, 5.993, 12.471], [3.188, 5.404, 11.247], [2.847, 6.763, 13.308], [0.082, 7.93, 12.258], [4.264, 5.289, 14.969], [3.886, 0.693, 13.26], [2.183, 9.15, 12.263], [2.754, 7.276, 14.118], [5.281, 3.349, 13.141], [6.592, 0.256, 12.712], [6.357, -0.418, 13.361], [2.722, 3.542, 13.045]], "held_atoms": [0, 1, 2, 3, 4, 5, 6, 7, 8, 9, 10, 11, 12, 13, 14, 15, 16, 17, 18, 19, 20, 21, 22, 23, 24, 25, 26, 27, 28, 29, 30, 31, 32, 33, 34, 35, 36, 37, 38, 39, 40, 41, 42, 43, 44, 45, 46, 47, 48], "kicked_atoms": [72, 93], "direction_of_the_kick": [0, 0, 1], "moves_of_over_0.2_Å_by_the_end_of_the_trial_at_26.71_eV": {"O 49": [-0.14, -0.19, -0.33], "Hf 50": [-0.21, 0.06, -0.12], "O 52": [-0.65, -0.03, 0.26], "O 53": [0.2, -0.15, 0.3], "O 54": [-0.52, -0.45, 0.25], "Hf 56": [-0.24, -0.05, -0.05], "O 58": [-0.33, -0.15, 0.17], "O 59": [-1.09, -0.79, 1.79], "Hf 60": [-0.38, -0.16, 0.25], "O 61": [0.0, -0.27, 0.81], "Hf 63": [0.11, 0.41, 0.1], "O 64": [-0.01, -0.22, 0.04], "O 65": [-0.28, 0.03, -0.07], "O 66": [-0.49, 1.65, 4.92], "O 67": [-0.24, -0.35, 0.25], "Hf 68": [-0.37, -0.27, 0.07], "O 69": [-0.12, 0.13, -0.18], "Hf 70": [-0.15, -0.31, 0.19], "O 71": [-0.3, 0.0, 0.68], "Hf 72": [0.91, 3.71, 8.81], "O 73": [-0.22, -0.51, 0.31], "O 74": [-0.59, -0.53, -0.24], "O 75": [-0.33, -0.29, 0.37], "O 76": [0.38, -0.51, -0.1], "Hf 78": [0.24, 0.63, 0.3], "Hf 79": [-0.57, -0.05, 0.37], "Hf 80": [-0.64, 0.27, 1.79], "O 81": [0.46, 0.84, 7.89], "O 82": [-0.21, -0.25, 0.05], "O 83": [-0.08, 0.22, 0.02], "Hf 84": [-0.12, 0.2, 0.56], "O 85": [0.34, 0.02, 0.28], "Hf 86": [-0.04, -0.14, -0.15], "O 87": [0.14, 0.33, 0.08], "O 88": [0.01, -0.34, 0.17], "O 89": [0.37, 0.36, -0.34], "F 90": [0.51, 0.29, 0.03], "F 91": [0.31, 0.77, 0.02], "F 92": [-0.24, 3.86, 7.33], "F 93": [2.53, 3.8, 6.66], "H 94": [0.39, 0.39, -0.35], "F 95": [-0.02, 0.39, 0.25], "O 96": [-0.21, 0.32, 0.67], "H 97": [0.52, 1.0, 0.86], "F 98": [-0.09, 0.86, 0.82]}}, "run_times": ["r²SCAN relaxation in VASP (99 atoms): 614 s on 16 vCPUs (Intel Xeon).", "single point in VASP (r²SCAN), 7 runs (95 to 99 atoms): 136 to 2,344 s each on 16 vCPUs (AMD EPYC, Intel Xeon).", "single points of a free atom or molecule in VASP, in several spin states (r²SCAN), 4 runs (2 to 4 atoms): 104 to 202 s each on 16 vCPUs (AMD EPYC, Intel Xeon).", "a leg of a r²SCAN trajectory in VASP, 20 runs (99 atoms): 3,012 to 6,194 s each on 16 vCPUs (AMD EPYC, Intel Xeon).", "single points in VASP (r²SCAN, r²SCAN+rVV10, PBEsol, RPBE), 2 runs (97 to 99 atoms): 373 to 1,025 s each on 16 vCPUs (AMD EPYC).", "single points of a free atom or molecule in VASP, in several spin states (r²SCAN, r²SCAN+rVV10, PBEsol, RPBE) (2 atoms): 170 s on 16 vCPUs (AMD EPYC).", "r²SCAN single point in VASP, with Bader's charges by critic2 (99 atoms): 174 s on 16 vCPUs (AMD EPYC).", "single points in VASP (r²SCAN, HSE06), 2 runs (97 to 99 atoms): 1,260 to 6,943 s each on 16 vCPUs (AMD EPYC, Intel Xeon).", "single points of a free atom or molecule in VASP, in several spin states (r²SCAN, HSE06) (2 atoms): 172 s on 16 vCPUs (AMD EPYC)."]}